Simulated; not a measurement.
{"material": "Hf0.5Zr0.5O2 with Mg on 3.12% of the cation sites, compensating vacancies on 1.56% of the O sites and uncompensated vacancies on 1.56% of the O sites, stress-free", "wanted": "its permittivity, stiffness and piezoelectric constants", "series": ["Hf0.5Zr0.5O2 with 1 Mg on cation sites, 1 anion vacancy and n uncompensated anion vacancies, in a cell of 32 formula units, stress-free: the number n changes", "Fluorite oxides with 1 Mg on cation sites, 1 anion vacancy and 1 uncompensated anion vacancy, in a cell of 32 formula units, stress-free: the host changes", "Hf0.5Zr0.5O2 with 1 X on cation sites, 1 anion vacancy and 1 uncompensated anion vacancy, in a cell of 32 formula units, stress-free: the element X changes"], "method": "Plane-wave PAW DFT in our DFT code, at 0 K, in a neutral periodic cell of 32 formula units, Zr16Hf15MgO62, with a smooth cutoff centred at 570 eV (510 in HSE06). Structures were searched with the learned potential PET-MAD, and relaxed on the forces of r²SCAN+rVV10. The cations are in one fixed quasi-random arrangement. Vacancies and guest anions are on the lowest sites that a search of each stress-free phase found. The search for the tetragonal phase leans against forms in which Hf and Zr lose their eighth bond, so such a form can lie lower. The cell's edges are relaxed and its angles held, but for the monoclinic one. Values in r²SCAN, PBEsol, LDA and HSE06 are each relaxed again in that functional, on its own lattice. Gaps are between the last filled and the first empty level on four k-points that include Γ, after a search for lower electronic states. Optical permittivities and Born charges are by perturbation theory, on k-points that our DFT code refines. The ions' harmonic response, the stiffness and the Berry phases are by finite differences on the k-point (¼, ¼, ¼), and in HSE06 on those four points.", "definitions": "Permittivities are relative and at fixed strain, stiffnesses are at fixed field, and piezoelectric constants are the proper ones. All are those of one domain, with no part from moving walls, hopping defects or a change of phase. Axes 1, 2 and 3 are x, y and z, which lie along or near each cell's a, b and c. In the polar phase a is the long axis, and c points along the polarisation as counted from the fluorite structure. The tetragonal phase has a cell like the fluorite's, and its fourfold axis is that of its largest shift, which is usually a. d33f is along c, with the plane across it clamped. A mean is a third of the trace. The effective polar frequency is that at which one vibration with all the Born charges' strength would give the ions' part of the permittivity. The shifts are means along axis 3, for a field or a strain along it, and linearity is tested only there. Coordinations are Hoppe's effective ones.", "known_errors": ["Mean errors of r²SCAN+rVV10 against measurements at room temperature, with marks that were set beforehand: monoclinic and polar fluorites' static permittivity, 17% on 4 values (mark 25%); bulk yttria-stabilised zirconia's static permittivity, 21% on 4 values (mark 20%) and 44% on 1 change with doping, which misses; doped tetragonal and cubic films' static permittivity, 41% on 6 values (mark 25%), which misses; yttria-stabilised zirconia's optical permittivity, 9% on 1 value (mark 10%).", "For HfO2 and its alloys alone, the sizes were off by these amounts: static permittivity −31 to +145% (8 values).", "For ZrO2 and its alloys alone, the sizes were off by these amounts: static permittivity −11 to +27% (6 values); optical permittivity +9% (1 value).", "Laboratories differ by up to about half on these permittivities. Stiffnesses, piezoelectric constants, strained films and uncompensated vacancies weren't checked against measurements.", "Against denser k-meshes, in one or two doped cells, the semilocal permittivities, stiffnesses and e33 moved by 0.2% at most, and the shears' e by under 2%, but the one k-point splits tetragonal HfO2's two equal principal values by up to 6%.", "In 16 polar cells VASP, along our DFT code's patterns of shifts, differed on average by 2.9% in the ions' part of ε33, 3.7% in e33 and 0.6% in C33.", "In 3 doped hafnias, the standard deviation between two or three quasi-random arrangements was 0 to 2% in the monoclinic phase's mean static permittivity, 1 to 5% in the polar one's, 18 to 39% in the tetragonal one's and 7 to 43% in e33.", "In 5 doped zirconias, the standard deviation between two or three quasi-random arrangements was 0 to 1% in the monoclinic phase's mean static permittivity, 1 to 10% in the polar one's, 2 to 7% in the tetragonal one's and 3 to 32% in e33."], "doubts": ["Some of these results are doubtful; see the notes after them."], "phases": {"polar orthorhombic (Pca2₁)": {"mean_static_permittivity": {"r²SCAN+rVV10": 23.7, "r²SCAN": 24.5, "PBEsol": 25.2, "LDA": 23.5, "HSE06": 23.7}, "static_permittivity_11_22_33": {"r²SCAN+rVV10": [20.5, 25.2, 25.2], "r²SCAN": [21.0, 26.3, 26.2], "PBEsol": [21.9, 27.3, 26.2], "LDA": [20.5, 25.4, 24.7], "HSE06": [20.2, 25.1, 25.7]}, "mean_optical_permittivity": {"r²SCAN+rVV10": 5.01, "r²SCAN": 4.98, "PBEsol": 5.46, "LDA": 5.47, "HSE06": 4.65}, "e33_C_per_m2": {"r²SCAN+rVV10": -1.23, "r²SCAN": -1.04, "PBEsol": -1.14, "LDA": -1.4, "HSE06": -0.93}, "e31_C_per_m2": {"r²SCAN+rVV10": -1.04, "r²SCAN": -1.16, "PBEsol": -0.91, "LDA": -0.76, "HSE06": -1.05}, "e32_C_per_m2": {"r²SCAN+rVV10": -1.35, "r²SCAN": -1.3, "PBEsol": -1.26, "LDA": -1.29, "HSE06": -1.16}, "e15_C_per_m2": {"r²SCAN+rVV10": -0.06, "r²SCAN": -0.08, "PBEsol": -0.03, "LDA": -0.02, "HSE06": -0.06}, "e24_C_per_m2": {"r²SCAN+rVV10": 0.86, "r²SCAN": 0.9, "PBEsol": 0.94, "LDA": 0.87, "HSE06": 0.83}, "d33_pm_per_V": {"r²SCAN+rVV10": -2.1, "r²SCAN": -1.4, "PBEsol": -2.0, "LDA": -2.9, "HSE06": -1.3}, "d31_pm_per_V": {"r²SCAN+rVV10": -1.4, "r²SCAN": -2.3, "PBEsol": -1.2, "LDA": -0.1, "HSE06": -2.1}, "d32_pm_per_V": {"r²SCAN+rVV10": -2.3, "r²SCAN": -2.2, "PBEsol": -2.3, "LDA": -2.3, "HSE06": -1.9}, "d15_pm_per_V": {"r²SCAN+rVV10": -0.6, "r²SCAN": -0.8, "PBEsol": -0.2, "LDA": -0.2, "HSE06": -0.3}, "d24_pm_per_V": {"r²SCAN+rVV10": 10.9, "r²SCAN": 12.0, "PBEsol": 13.0, "LDA": 10.9, "HSE06": 11.3}, "d33f_pm_per_V": {"r²SCAN+rVV10": -3.24, "r²SCAN": -2.72, "PBEsol": -3.14, "LDA": -3.71, "HSE06": -2.33}, "C11_C22_C33_GPa": {"r²SCAN+rVV10": [361, 390, 384], "r²SCAN": [334, 386, 383], "PBEsol": [345, 373, 367], "LDA": [388, 394, 383], "HSE06": [322, 394, 391]}, "C23_C13_C12_GPa": {"r²SCAN+rVV10": [127, 109, 141], "r²SCAN": [124, 98, 128], "PBEsol": [124, 108, 137], "LDA": [134, 128, 159], "HSE06": [124, 91, 122]}, "C44_C55_C66_GPa": {"r²SCAN+rVV10": [81, 82, 121], "r²SCAN": [78, 75, 116], "PBEsol": [74, 76, 115], "LDA": [81, 85, 123], "HSE06": [80, 72, 115]}, "Hill_bulk_and_shear_moduli_GPa": {"r²SCAN+rVV10": [209, 105], "r²SCAN": [198, 101], "PBEsol": [201, 98], "LDA": [222, 105], "HSE06": [194, 101]}, "gap_eV": {"r²SCAN+rVV10": 1.75, "r²SCAN": 1.74, "PBEsol": 1.41, "LDA": 1.38, "HSE06": 2.37}, "lattice_constants_A": {"r²SCAN+rVV10": [5.227, 5.04, 5.069], "r²SCAN": [5.243, 5.052, 5.084], "PBEsol": [5.218, 5.035, 5.063], "LDA": [5.172, 4.997, 5.021], "HSE06": [5.235, 5.046, 5.078]}, "what_explains_them_in_r²SCAN+rVV10": {"volume_per_cation_site_A3": 33.39, "density_g_per_cm3": 8.009, "by_element": {"Mg": {"coordination": 5.6, "bond_A": 2.121, "bader_charge_e": 1.77, "mean_born_charge_e": 2.28, "shift_against_O_pm_per_MV_per_cm": 0.96, "shift_against_O_pm_per_percent_of_strain": -1.59}, "Hf": {"coordination": 6.7, "bond_A": 2.126, "bader_charge_e": 2.73, "mean_born_charge_e": 5.25, "shift_against_O_pm_per_MV_per_cm": 0.81, "shift_against_O_pm_per_percent_of_strain": -0.96}, "Zr": {"coordination": 6.4, "bond_A": 2.142, "bader_charge_e": 2.61, "mean_born_charge_e": 5.17, "shift_against_O_pm_per_MV_per_cm": 0.9, "shift_against_O_pm_per_percent_of_strain": -0.93}, "O": {"coordination": 3.4, "bond_A": 2.134, "bader_charge_e": -1.36, "mean_born_charge_e": -2.64}}, "largest_shear_stress_that_the_held_shape_leaves_GPa": 0.6, "anions'_mean_polar_shift_A": 0.27, "vacancies'_and_guest_anions'_sites": [{"what": "anion vacancy", "bonded_sites": ["Zr", "Zr", "Zr", "Zr"], "nearest_dopant_A": 4.0, "nearest_vacancy_A": 2.8}, {"what": "anion vacancy", "bonded_sites": ["Hf", "Mg", "Zr"], "nearest_dopant_A": 2.0, "nearest_vacancy_A": 2.8}], "effective_polar_frequency_per_cm": 301, "ions'_part_of_the_permittivity_33": {"linear": 20.3, "between fields of ±1 MV/cm": 20.3}, "with_the_ions_clamped": {"e33_C_per_m2": 0.61, "C33_GPa": 431}, "ions'_part_of_e33_C_per_m2": {"linear": -1.84, "between strains of ±0.5%": -1.84}}}, "tetragonal (P4₂/nmc)": {"mean_static_permittivity": {"r²SCAN+rVV10": 94.6, "PBEsol": 103.7, "LDA": 47.0}, "static_permittivity's_principal_values": {"r²SCAN+rVV10": [19.0, 59.1, 205.7], "PBEsol": [20.5, 66.4, 224.1], "LDA": [20.5, 57.3, 63.1]}, "mean_optical_permittivity": {"r²SCAN+rVV10": 5.05, "PBEsol": 5.53, "LDA": 5.59}, "gap_eV": {"r²SCAN+rVV10": 1.56, "PBEsol": 1.23, "LDA": 1.21}, "lattice_constants_A": {"r²SCAN+rVV10": [5.168, 5.062, 5.067], "PBEsol": [5.155, 5.056, 5.061], "LDA": [5.089, 5.013, 5.016]}, "share_of_Hf_and_Zr_with_eight_bonds_of_those_that_vacancies_allow": {"r²SCAN+rVV10": 0.9, "PBEsol": 0.9, "LDA": 1.0}, "no_value": {"r²SCAN+rVV10": "It's unstable against some strain, so nothing that rests on its stiffness is given.", "r²SCAN": "It relaxed to a structure nearer to the polar phase. It ended 0.11 Å rms from the pure polar phase, with 0 atoms over 0.7 Å from its sites, and 8% of the way to the antipolar phase.", "HSE06": "It relaxed to a structure nearer to the polar phase. It ended 0.11 Å rms from the pure polar phase, with 0 atoms over 0.7 Å from its sites, and 11% of the way to the tetragonal phase."}, "what_explains_them_in_r²SCAN+rVV10": {"volume_per_cation_site_A3": 33.14, "density_g_per_cm3": 8.069, "by_element": {"Mg": {"coordination": 5.1, "bond_A": 2.102, "bader_charge_e": 1.77, "mean_born_charge_e": 2.3, "shift_against_O_pm_per_MV_per_cm": 13.21}, "Hf": {"coordination": 6.5, "bond_A": 2.126, "bader_charge_e": 2.73, "mean_born_charge_e": 5.29, "shift_against_O_pm_per_MV_per_cm": 13.29}, "Zr": {"coordination": 6.5, "bond_A": 2.153, "bader_charge_e": 2.62, "mean_born_charge_e": 5.24, "shift_against_O_pm_per_MV_per_cm": 13.42}, "O": {"coordination": 3.3, "bond_A": 2.139, "bader_charge_e": -1.37, "mean_born_charge_e": -2.67}}, "largest_shear_stress_that_the_held_shape_leaves_GPa": 0.6, "anions'_mean_tetragonal_shift_along_a_b_c_A": [0.26, 0.01, 0.01], "vacancies'_and_guest_anions'_sites": [{"what": "anion vacancy", "bonded_sites": ["Zr", "Zr", "Zr", "Zr"], "nearest_dopant_A": 4.1, "nearest_vacancy_A": 3.3}, {"what": "anion vacancy", "bonded_sites": ["Hf", "Hf", "Mg", "Zr"], "nearest_dopant_A": 2.1, "nearest_vacancy_A": 3.3}], "effective_polar_frequency_per_cm": 138, "ions'_part_of_the_permittivity_33": {"linear": 182.3, "between fields of ±1 MV/cm": 299.1}}}, "monoclinic (P2₁/c)": {"mean_static_permittivity": {"r²SCAN+rVV10": 18.3, "r²SCAN": 18.6, "PBEsol": 19.2, "LDA": 18.3, "HSE06": 17.9}, "static_permittivity's_principal_values": {"r²SCAN+rVV10": [15.1, 19.1, 20.6], "r²SCAN": [15.6, 19.4, 20.9], "PBEsol": [16.0, 20.0, 21.7], "LDA": [15.1, 19.0, 20.7], "HSE06": [15.2, 18.5, 19.9]}, "mean_optical_permittivity": {"r²SCAN+rVV10": 4.84, "r²SCAN": 4.8, "PBEsol": 5.25, "LDA": 5.27, "HSE06": 4.47}, "Hill_bulk_and_shear_moduli_GPa": {"r²SCAN+rVV10": [177, 92]}, "gap_eV": {"r²SCAN+rVV10": 2.0, "r²SCAN": 2.02, "PBEsol": 1.7, "LDA": 1.65, "HSE06": 2.67}, "lattice_constants_A": {"r²SCAN+rVV10": [5.273, 5.113, 5.194], "r²SCAN": [5.307, 5.136, 5.191], "PBEsol": [5.278, 5.114, 5.182], "LDA": [5.224, 5.069, 5.149], "HSE06": [5.305, 5.14, 5.175]}, "what_explains_them_in_r²SCAN+rVV10": {"angles_deg": [90.0, 90.0, 99.2], "volume_per_cation_site_A3": 34.56, "density_g_per_cm3": 7.738, "by_element": {"Mg": {"coordination": 5.8, "bond_A": 2.122, "bader_charge_e": 1.77, "mean_born_charge_e": 2.35, "shift_against_O_pm_per_MV_per_cm": 0.62}, "Hf": {"coordination": 6.6, "bond_A": 2.121, "bader_charge_e": 2.7, "mean_born_charge_e": 5.15, "shift_against_O_pm_per_MV_per_cm": 0.52}, "Zr": {"coordination": 6.5, "bond_A": 2.136, "bader_charge_e": 2.62, "mean_born_charge_e": 5.12, "shift_against_O_pm_per_MV_per_cm": 0.53}, "O": {"coordination": 3.4, "bond_A": 2.13, "bader_charge_e": -1.36, "mean_born_charge_e": -2.6}}, "largest_shear_stress_that_the_held_shape_leaves_GPa": 0.3, "vacancies'_and_guest_anions'_sites": [{"what": "anion vacancy", "bonded_sites": ["Hf", "Hf", "Zr", "Zr"], "nearest_dopant_A": 6.0, "nearest_vacancy_A": 4.2}, {"what": "anion vacancy", "bonded_sites": ["Hf", "Mg", "Zr"], "nearest_dopant_A": 2.1, "nearest_vacancy_A": 4.2}], "effective_polar_frequency_per_cm": 349, "ions'_part_of_the_permittivity_33": {"linear": 14.1, "between fields of ±1 MV/cm": 14.2}}}}, "changes": {"from": "Hf0.5Zr0.5O2 with Mg on 3.12% of the cation sites and compensating vacancies on 1.56% of the O sites, stress-free", "the polar phase's mean static permittivity": {"r²SCAN+rVV10": 0.8, "r²SCAN": 0.9, "PBEsol": 1.0, "LDA": 0.7, "HSE06": 1.0, "methods_agree_on_the_sign": "yes"}, "the polar phase's e33, in C/m²": {"r²SCAN+rVV10": 0.11, "r²SCAN": 0.17, "PBEsol": 0.13, "LDA": 0.04, "HSE06": 0.26, "methods_agree_on_the_sign": "yes"}, "the polar phase's d33 with its plane clamped, in pm/V": {"r²SCAN+rVV10": 0.21, "r²SCAN": 0.39, "PBEsol": 0.26, "LDA": 0.02, "HSE06": 0.67, "methods_agree_on_the_sign": "too close to tell"}, "the tetragonal phase's mean static permittivity": {"r²SCAN+rVV10": 32.1, "PBEsol": 34.8, "LDA": 1.8, "methods_agree_on_the_sign": "yes", "note": "In at least one method the other case's tetragonal cell is stable only as it's held."}, "the monoclinic phase's mean static permittivity": {"r²SCAN+rVV10": 0.1, "r²SCAN": 0.0, "PBEsol": 0.1, "LDA": 0.2, "HSE06": 0.0, "methods_agree_on_the_sign": "too close to tell"}}, "r²SCAN+rVV10_structure_of_the_polar_phase": {"cell_A": [[10.454, 0.0, 0.0], [0.0, 10.08, 0.0], [0.0, 0.0, 10.139]], "fractional_positions": {"Mg": "0.9756 0.9761 0.9881", "Hf": "0.9835 0.9892 0.5068; 0.0153 0.7633 0.2501; 0.9842 0.4945 0.4994; 0.0151 0.2562 0.7496; 0.7330 0.7585 0.5015; 0.7332 0.2575 0.5010; 0.5164 0.7590 0.7498; 0.5160 0.7612 0.2523; 0.4885 0.4956 0.9971; 0.4831 0.4914 0.4981; 0.5187 0.2603 0.7488; 0.2623 0.9902 0.2520; 0.2311 0.7623 0.0021; 0.2331 0.7593 0.5006; 0.2517 0.2627 0.9870", "Zr": "0.0149 0.7590 0.7545; 0.9886 0.4879 0.0023; 0.9986 0.2585 0.2542; 0.7678 0.9913 0.7519; 0.7730 0.9910 0.2524; 0.7365 0.7595 0.0026; 0.7672 0.4918 0.7523; 0.7658 0.4969 0.2481; 0.7402 0.2542 0.0023; 0.4834 0.9901 0.0013; 0.4832 0.9909 0.5021; 0.5174 0.2577 0.2509; 0.2618 0.9885 0.7548; 0.2643 0.4953 0.7451; 0.2638 0.4935 0.2456; 0.2324 0.2563 0.4947", "O": "0.8639 0.8521 0.8737; 0.8819 0.8528 0.6251; 0.8675 0.8556 0.3778; 0.8790 0.8540 0.1269; 0.9349 0.5868 0.8186; 0.8161 0.5891 0.5684; 0.9329 0.5947 0.3233; 0.8176 0.5848 0.0659; 0.8714 0.3526 0.8810; 0.8837 0.3540 0.6232; 0.8625 0.3554 0.3691; 0.9303 0.0921 0.8185; 0.8152 0.0895 0.5714; 0.9327 0.0896 0.3363; 0.8644 0.1239 0.0954; 0.6143 0.8936 0.8765; 0.6321 0.8925 0.6260; 0.6170 0.8960 0.3762; 0.6342 0.8971 0.1260; 0.6822 0.6593 0.8195; 0.5657 0.6593 0.5689; 0.6827 0.6650 0.3205; 0.5670 0.6593 0.0745; 0.6188 0.3946 0.8751; 0.6338 0.3938 0.6245; 0.6146 0.3945 0.3757; 0.6424 0.3896 0.1243; 0.6811 0.1584 0.8244; 0.5674 0.1595 0.5725; 0.6837 0.1593 0.3229; 0.5744 0.1532 0.0743; 0.3668 0.8545 0.8761; 0.3815 0.8543 0.6266; 0.3666 0.8544 0.3757; 0.3825 0.8553 0.1258; 0.4349 0.5911 0.8193; 0.3173 0.5907 0.5666; 0.4317 0.5898 0.3165; 0.3139 0.5853 0.0646; 0.3728 0.3594 0.8684; 0.3852 0.3547 0.6208; 0.3631 0.3577 0.3697; 0.3905 0.3569 0.1185; 0.4281 0.0965 0.8257; 0.3145 0.0900 0.5717; 0.4300 0.0915 0.3216; 0.3074 0.0921 0.0721; 0.1172 0.8911 0.8785; 0.1323 0.8928 0.6269; 0.1162 0.8945 0.3789; 0.1334 0.8943 0.1292; 0.1842 0.6599 0.8229; 0.0689 0.6577 0.5718; 0.1842 0.6605 0.3213; 0.0712 0.6531 0.0793; 0.1226 0.3938 0.8700; 0.1336 0.3930 0.6191; 0.1104 0.3963 0.3678; 0.1250 0.3543 0.1139; 0.1768 0.1559 0.8319; 0.0678 0.1572 0.5746; 0.1752 0.1581 0.3133"}}, "notes_on_the_results": {"doubts": ["In r²SCAN+rVV10 the tetragonal cell would deform if it were wholly free, so its permittivity is only that of a held cell. The other methods weren't tested for that.", "The tetragonal phase's ions don't respond linearly to fields of ±1 MV/cm in r²SCAN+rVV10, so its linear values may hold only for much smaller ones.", "The methods disagree widely on the tetragonal phase's mean static permittivity: from 47.0 to 103.7.", "The tetragonal phase's atoms moved further after its cell was relaxed, which leaves a stress of 0.3 GPa in r²SCAN+rVV10."]}, "run_times": ["one phase's search with PET-MAD, and its r²SCAN+rVV10 relaxations in our DFT code, 6 runs (95 atoms): 523 to 2,620 s each on 4 vCPUs (AMD EPYC).", "r²SCAN+rVV10 single points in our DFT code with a vacancy on each distinct site, and relaxations with steps from PET-MAD, 3 runs (94 atoms): 2,315 to 2,823 s each on 4 vCPUs (AMD EPYC).", "r²SCAN+rVV10 relaxations and responses to fields and strains, for 3 phases, in our DFT code (94 atoms): 5,326 s on 16 vCPUs (Intel Xeon).", "the phases relaxed again in r²SCAN, in our DFT code, with steps from PET-MAD (94 atoms): 581 s on 8 vCPUs (AMD EPYC).", "r²SCAN relaxations and responses to fields and strains, for 2 phases, in our DFT code (94 atoms): 90 s on one H100.", "the phases relaxed again in PBEsol, in our DFT code, with steps from PET-MAD (94 atoms): 773 s on 8 vCPUs (Intel Xeon).", "PBEsol relaxations and responses to fields and strains, for 3 phases, in our DFT code (94 atoms): 119 s on one H100.", "the phases relaxed again in LDA, in our DFT code, with steps from PET-MAD (94 atoms): 483 s on 8 vCPUs (AMD EPYC).", "LDA relaxations and responses to fields and strains, for 3 phases, in our DFT code (94 atoms): 88 s on one H100.", "HSE06 relaxations and responses to fields and strains, for 3 phases, in our DFT code (94 atoms): 507 s on one H100."]}